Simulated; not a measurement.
{"fragment": "CH3", "formula": "CH3", "covered_by": "F*, 21 in the cell, or 15.0 a nm²", "face": "Al₃Ti(110)", "about": "Part of a network of reactions for the thermal atomic layer deposition of Al3Ti on itself. The slab was cut from the crystal at rev-vdW-DF2's lattice (a = 3.833, c = 8.610 Å), and is 8.1 Å thick, with its lowest 57% of atoms held and Al outermost. In rev-vdW-DF2 it had the lowest surface energy of 23 endings of 9 low-index faces that aren't polar, each in its smallest cell, at chemical potentials midway between those of the film's equilibria with its two neighbouring solids. In rev-vdW-DF2's tests of this slab with Cl, CO and an adatom, a finer k-mesh than the energies' moved an energy of adsorption by up to 0.03 eV (1.9%), a wider cell (where the site was the same) by 0.007 eV (0.5%), and more held layers by 0.07 eV (4.5%), where the percentages are of those energies' mean size.", "method": "Plane-wave PAW DFT in our DFT code. rev-vdW-DF2 made the structures and vibrations, from starts that learned potentials proposed, and r²SCAN+rVV10, optB88-vdW and RPBE are single points on those structures. optB88-vdW is close kin to rev-vdW-DF2, so their agreement shows little. RPBE has no dispersion, so it binds large fragments too weakly, to the slab and to each other. A star marks what is adsorbed. Energies are electronic, with no zero-point energy unless they say so. PET-MAD ran with D3 dispersion. The slab is Al66Ti18, with its lowest 48 atoms held, in a cell of 1.40 nm² by 25 Å, with a dipole correction. Its k-mesh is 2×2 shifted for structures and 3×3 shifted for energies, which are extrapolated from a Gaussian smearing of 0.2 eV. Each energy had a search for lower electronic states. rev-vdW-DF2's also tested for a magnet, and the other methods have spin only where it found one. In a bond or a structure the slab's atoms are marked (s) and the layer's (l), and z is from the slab's highest atom under the layer alone. Atoms count as bonded within 1.22 times the sum of their covalent radii plus 0.1 Å, and hollows of different stacking aren't told apart. Wavenumbers are with the slab held still, so by the reduced mass the stretch of a bond to one of its atoms is too low, by up to about half where that atom is much the lighter. The layer is held still too, so the stretch of a heavy atom's bond to one of its light atoms can be several times too low. The layer's copies are spectators, and whatever the equation names is added to them. Every structure has that same count, which stay whole on the slab but are arranged anew, and its energy is taken against the layer alone, as its own search arranged it, which needn't be the lowest way. What is added can squeeze the spectators into the rest of a small cell, which can cost more than on a wide face at this coverage. Only a metal atom that is added, bare or in a complex, may bond to spectators, and not if one of its ligands is their like. Any other bond to one counts as another species, and so as another step. Whether such a layer would form, or last at a process's temperature, isn't tested here.", "the_layer_alone_in_rev-vdW-DF2": {"copies_by_their_bonds": {"F to 2 Al": 16, "F to 1 Al and 1 Ti": 4, "F to 2 Al and 1 Ti": 1}, "it_rebuilds_the_face": "It moves atoms of the slab by up to about 1.3 Å."}, "known_errors": ["Against 9 binding energies of H, O and small molecules on Ru, Rh and Ir, derived from measurements, the mean absolute error was 0.33 eV (29% of the mean size) in rev-vdW-DF2, 0.49 (43%) in r²SCAN+rVV10, 0.33 (29%) in optB88-vdW and 0.29 (25%) in RPBE. In rev-vdW-DF2, all of them were too strong. RPBE's error is mostly that of NH₃ and two alkanes, which it binds too weakly or not at all. In rev-vdW-DF2, 7 differences between them of over 0.2 eV (0.61 on average) were 25% off, and 100% had the right sign. So rev-vdW-DF2 missed our pass mark (0.2 eV and 25%, with differences under 50% off and 85% right in sign). Trends between faces are barely tested. No measured case had a halogen, a precursor or a large ligand, or was on Mo or a compound.", "That check is of clean faces. Among spectators only two values were checked, water's binding among O on Ru and CO's barrier to burning among O on Rh (with 0.44 of a layer, against the measured 0.5), and the mean absolute error was 0.18 eV (20% of the mean size) in rev-vdW-DF2, 0.33 (37%) in r²SCAN+rVV10, 0.18 (21%) in optB88-vdW and 0.27 (30%) in RPBE. These are too few for a pass.", "A lower arrangement may exist. A fragment that is no step's reactant has seldom had such a start.", "Of 161 random states and tops on covered faces, a search twice as long from another seed found one lower by over 0.1 eV for 29 (18%), by 1.12 eV at most, and only a higher one for 25. It found one for 1 of the 2 that had none.", "In 14 random cases with no spin in the narrower cells, VASP's r²SCAN+rVV10 gave the saddles' heights over their two ends within 0.008 eV of this program's on average (1.0% of their mean size), and 0.04 eV at worst."], "search": "The learned potential PET-MAD relaxed 124 starts, and then 96 changes to the lowest. Some were set aside, as one of the slab's atoms left its site (29 starts). Another learned potential relaxed the lowest again. DFT relaxed 3 of the proposed structures.", "reaction": "CH3(g) → CH3*", "its_energy_eV": {"covered": {"rev-vdW-DF2": -2.7, "r²SCAN+rVV10": -2.65, "optB88-vdW": -2.83, "RPBE": -2.33, "range": "0.50 eV, 19% of their mean size (0.18 eV without RPBE)", "signs": "agree"}, "clean": {"rev-vdW-DF2": -1.94, "r²SCAN+rVV10": -1.76, "optB88-vdW": -1.95, "RPBE": -1.61}}, "rise_from_the_clean_face_eV": {"rev-vdW-DF2": -0.76, "r²SCAN+rVV10": -0.89, "optB88-vdW": -0.88, "RPBE": -0.72, "range": "0.17 eV, 21% of their mean size (0.13 eV without RPBE)", "signs": "agree"}, "in_rev-vdW-DF2": {"bonded": "C to 1 Al", "bonded_on_the_clean_face": "C to 1 Al", "bonds_to_the_slab_Å": {"C1–Al(s)": [1.94]}, "own_bonds_Å": {"C1–H2": 1.1, "C1–H3": 1.1, "C1–H4": 1.1}, "bader_charge_e": -0.69, "bader_charges_e": {"C1": -0.71, "H2": 0.01, "H3": 0.01, "H4": 0.01}, "work_function_eV": {"the_layer_alone": 4.74, "with_it": 4.73}, "to_the_nearest_spectators_Å": ["C1–F(l) 2.79", "C1–F(l) 2.83", "H3–F(l) 2.89"], "structure_Å": "C1 0.00 0.00 2.63; H2 0.68 -0.86 2.78; H3 0.59 0.90 2.86; H4 -0.81 -0.08 3.36; Al(s) -0.62 0.03 0.79; F(l) 1.08 0.35 0.08; F(l) -2.34 -0.61 1.16; F(l) 2.28 2.49 1.14"}, "notes_on_the_results": {"doubts": ["CH3*, with the layer, moves an atom of the slab by about 1.71 Å, so it doesn't simply lie on the face as that was cut."]}, "run_times": ["a search for a fragment's layers with the learned potential PET-MAD (114 atoms): 4,804 s on 16 vCPUs (AMD EPYC).", "anneals by molecular dynamics, and relaxations with a learned potential, and not DFT (105 atoms): 137 s on one shared H100.", "relaxations with a learned potential, and not DFT, 2 runs (105 to 109 atoms): 2 to 3 s each on one shared H100.", "rev-vdW-DF2 relaxation of a slab in our DFT code, 8 runs (105 to 109 atoms): 86 to 604 s each on 16 vCPUs (AMD EPYC, Intel Xeon).", "rev-vdW-DF2 single point on a slab in our DFT code, with a search for lower electronic states, 6 runs (105 to 109 atoms): 30 to 335 s each on 16 vCPUs (AMD EPYC, Intel Xeon).", "a search for a fragment's poses with the learned potential PET-MAD (88 atoms): 124 s on 16 vCPUs (AMD EPYC).", "a search for a fragment's poses among spectators with the learned potential PET-MAD (109 atoms): 1,491 s on 16 vCPUs (Intel Xeon).", "r²SCAN+rVV10 single point on a slab in our DFT code, with a search for lower electronic states, 3 runs (105 to 109 atoms): 115 to 128 s each on 16 vCPUs (AMD EPYC).", "optB88-vdW single point on a slab in our DFT code, with a search for lower electronic states, 3 runs (105 to 109 atoms): 42 to 88 s each on 16 vCPUs (AMD EPYC, Intel Xeon).", "RPBE single point on a slab in our DFT code, with a search for lower electronic states, 3 runs (105 to 109 atoms): 28 to 41 s each on 16 vCPUs (AMD EPYC).", "rev-vdW-DF2 force constants of an adsorbate by finite differences in our DFT code (109 atoms): 494 s on 16 vCPUs (Intel Xeon)."]}